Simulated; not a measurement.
{"material": "amorphous Hf₄₃La₃₈Ta₁₉ oxide", "family": "amorphous high-κ oxides", "design": {"base": "Hf", "second": "Ta", "second_percent": 19, "third": "La", "third_percent": 38, "fourth": null, "fourth_percent": 0, "nitrogen": 0}, "nominal_atomic_percent": {"Hf": 14.8, "La": 13.08, "O": 65.58, "Ta": 6.54}, "method": "One cell of this glass, which learned potentials quenched from the melt and DFT then relaxed. One cell's values scatter about the glass's. Springs kept the hot anions from pairing. So fast a quench leaves more disorder than a real glass has, and the composition may really crystallise or unmix. VASP then calculated the cells in r²SCAN+rVV10 at one k-point, without spin. A cell counts as relaxed if no force is over 0.15 eV/Å. A learned potential proposes how the ions follow a strain or a field, and directions in which it slides are pinned. That can leave one cell's modulus a fifth too high. The moduli are Voigt's averages, an upper bound. Neighbours are counted within 1.32 times the cation's usual distance to its three nearest anions, and their means are over the cations. The mean bond length averages each kind of bond's median. The formation energy is from the elements' crystals and molecules, whose runs had their own cutoff and k-meshes, with no correction. The electrons' responses are plain r²SCAN's. The spectrum is of independent electrons on a finer mesh, with the empty bands raised by HSE06's shift. Tauc's line is fitted where α is 30,000 to 200,000 per cm, and no gap is given where it ends well below the cells' lowest transitions. The index is at 633 nm, from ε∞ in a finite field, with that spectrum's dispersion.", "check_against_measurements": {"summary": "Against measurements on dense films and bulk glasses of oxides and oxynitrides, this method's mean error, and its root-mean-square error in a change, were: density 1% low and 5% (45 cases); Young's modulus 18% low and 21% (29 cases); index 1% high and 3% (34 cases); dielectric constant κ 3% low and 37% (76 cases); Tauc gap 13% low and 23% (31 cases, and 1 with no value). Over amorphous materials of all sorts, they were 1% high and 2% for 50 bond lengths, and 1% high and 13% for 53 coordination numbers. No formation energy or thermal conductivity was compared.", "properties": {"density": {"bar": "met", "least_change_taken_as_resolved": "12%"}, "Young's modulus": {"bar": "missed, with an error in a change of 21% (23% among films), against a bar of 11% and 64% for predicting no change", "least_change_taken_as_resolved": "26%"}, "refractive index": {"bar": "missed, with an error in a change of 4.1% among films, against a bar of 3.5% and 19% for predicting no change", "least_change_taken_as_resolved": "7%"}, "dielectric constant κ": {"bar": "missed, with an error in a change of 37% (45% among films), against a bar of 15% and 90% for predicting no change", "least_change_taken_as_resolved": "57%"}, "Tauc gap": {"bar": "missed, with an error in a change of 23%, against a bar of 9% and 39% for predicting no change", "least_change_taken_as_resolved": "26%"}, "mean bond length": {"bar": "missed, with an error in a change of 2.7% among films, against a bar of 2% and 22% for predicting no change", "least_change_taken_as_resolved": "4%"}, "mean coordination number": {"bar": "missed, with an error in a change of 13% (15% among films), against a bar of 10% and 69% for predicting no change", "least_change_taken_as_resolved": "17%"}}}, "known_limit": "In the comparison with measurements, five of nine films with much La or Zr had a calculated κ of 1.6 to 1.8 times the measured one, though two of LaLuO₃ had a third too little. So a rise in κ that comes from adding either may not be real.", "atoms_in_the_cell": {"Hf": 15, "La": 13, "O": 67, "Ta": 7}, "density_g_per_cm3": 8.038, "youngs_modulus_gpa": 113.933, "mean_coordination": 6.657, "mean_bond_length_angstrom": 2.248, "formation_energy_ev_per_atom": -3.621, "bulk_modulus_gpa": 104.897, "shear_modulus_gpa": 43.19, "failures": [], "structure_from_the_learned_potential": {"cubic_cell_side_angstrom": 11.253, "positions_angstrom": {"Hf": [[6.911, 2.209, 4.072], [4.119, 2.664, 1.171], [6.36, 5.04, 2.005], [1.107, 4.636, 5.142], [5.15, 8.23, 4.77], [1.099, 4.231, 10.366], [8.402, 9.32, 9.473], [3.317, 1.441, 4.146], [6.233, 0.547, 10.179], [1.225, 10.761, 5.177], [0.86, 7.989, 9.294], [9.234, 10.248, 1.284], [7.454, 7.974, 2.729], [8.26, 2.555, 1.211], [3.459, 5.97, 7.755]], "La": [[3.04, 9.887, 1.549], [2.645, 5.903, 1.392], [3.538, 9.781, 7.587], [2.741, 2.406, 7.658], [7.02, 11.135, 6.75], [0.385, 2.083, 2.16], [6.063, 3.681, 9.051], [9.145, 4.931, 4.139], [7.031, 7.043, 7.326], [10.141, 2.033, 5.779], [9.857, 6.204, 0.49], [4.481, 4.697, 4.778], [9.664, 8.345, 5.214]], "O": [[0.576, 1.051, 7.179], [0.403, 4.619, 1.029], [2.861, 3.916, 0.149], [8.007, 5.164, 8.536], [2.47, 3.163, 5.407], [10.829, 6.756, 8.188], [3.001, 0.405, 8.976], [9.525, 2.903, 8.34], [3.125, 8.547, 5.25], [5.108, 9.417, 3.038], [2.229, 7.931, 2.632], [8.357, 4.534, 1.433], [0.575, 8.964, 4.484], [2.3, 6.108, 6.103], [0.971, 6.758, 10.796], [7.288, 7.671, 9.759], [4.322, 7.607, 0.263], [4.557, 0.932, 2.489], [5.962, 1.376, 8.3], [2.599, 2.6, 2.708], [5.714, 6.704, 3.278], [2.389, 0.903, 0.613], [8.955, 6.025, 6.292], [4.937, 2.156, 10.638], [2.678, 7.74, 8.485], [9.428, 8.649, 0.034], [6.482, 10.16, 9.029], [4.961, 6.662, 6.128], [5.424, 9.474, 6.318], [6.826, 4.342, 3.961], [2.453, 10.896, 3.531], [9.023, 6.74, 2.866], [9.996, 2.302, 0.078], [0.47, 1.101, 4.346], [10.892, 11.245, 1.415], [10.456, 4.825, 9.811], [1.157, 9.706, 7.209], [8.412, 11.107, 10.511], [7.051, 6.794, 1.032], [2.175, 4.801, 8.728], [5.196, 10.872, 0.436], [10.999, 0.428, 9.623], [7.812, 2.077, 5.792], [1.325, 2.363, 9.711], [8.32, 8.956, 7.413], [7.24, 8.171, 4.794], [1.642, 9.763, 10.4], [5.006, 2.372, 4.775], [7.132, 9.436, 1.407], [11.013, 4.216, 6.657], [4.432, 4.481, 2.235], [4.426, 4.164, 7.322], [2.35, 5.603, 3.709], [5.748, 5.002, 11.155], [9.04, 0.337, 8.045], [7.726, 0.577, 1.592], [0.074, 6.464, 4.695], [10.253, 10.63, 5.913], [6.684, 0.185, 4.02], [9.076, 9.337, 3.071], [5.169, 6.319, 8.942], [10.471, 9.253, 8.938], [6.302, 2.86, 1.784], [2.959, 0.394, 5.993], [7.612, 2.228, 10.379], [8.823, 2.449, 3.171], [11.079, 3.673, 3.992]], "Ta": [[5.802, 6.858, 10.726], [9.367, 1.612, 9.65], [6.093, 10.9, 2.22], [10.848, 10.747, 7.75], [1.778, 7.461, 4.415], [1.636, 0.44, 10.245], [9.85, 5.135, 7.973]]}}, "structure_relaxed_by_dft": {"cubic_cell_side_angstrom": 11.212, "positions_angstrom": {"Hf": [[6.886, 2.202, 4.045], [4.1, 2.665, 1.174], [6.334, 5.046, 2.018], [1.099, 4.609, 5.139], [5.088, 8.209, 4.777], [1.07, 4.273, 10.321], [8.373, 9.283, 9.428], [3.244, 1.419, 4.148], [6.194, 0.55, 10.136], [1.312, 10.63, 5.182], [0.862, 7.96, 9.234], [9.194, 10.227, 1.251], [7.347, 8.003, 2.711], [8.228, 2.568, 1.194], [3.442, 5.95, 7.712]], "La": [[3.041, 9.829, 1.486], [2.651, 5.886, 1.39], [3.581, 9.768, 7.675], [2.727, 2.398, 7.651], [6.99, 11.101, 6.702], [0.401, 2.112, 2.137], [6.042, 3.678, 9.006], [9.118, 4.908, 4.104], [6.99, 7.023, 7.286], [10.156, 1.979, 5.707], [9.794, 6.214, 0.496], [4.459, 4.657, 4.762], [9.594, 8.311, 5.152]], "O": [[0.603, 1.042, 7.189], [0.389, 4.641, 1.046], [2.832, 3.908, 0.135], [7.936, 5.129, 8.489], [2.47, 3.154, 5.406], [10.798, 6.71, 8.145], [3.013, 0.433, 9.008], [9.482, 2.907, 8.293], [3.065, 8.555, 5.245], [5.184, 9.322, 3.006], [2.207, 7.9, 2.608], [8.338, 4.54, 1.474], [0.544, 8.913, 4.437], [2.265, 6.114, 6.07], [1.004, 6.674, 10.702], [7.293, 7.619, 9.72], [4.294, 7.618, 0.26], [4.545, 0.924, 2.465], [5.926, 1.358, 8.256], [2.601, 2.618, 2.694], [5.646, 6.658, 3.283], [2.374, 0.914, 0.656], [8.903, 5.981, 6.263], [4.927, 2.159, 10.6], [2.69, 7.708, 8.451], [9.42, 8.608, 0.037], [6.429, 10.094, 9.005], [4.911, 6.63, 6.109], [5.403, 9.411, 6.342], [6.794, 4.321, 3.968], [2.549, 10.768, 3.535], [8.925, 6.768, 2.91], [9.967, 2.316, 0.08], [0.728, 1.117, 4.359], [10.866, 0.004, 1.393], [10.364, 4.818, 9.789], [1.167, 9.638, 7.205], [8.381, 11.066, 10.474], [7.016, 6.793, 1.041], [2.142, 4.758, 8.645], [5.14, 10.813, 0.408], [10.94, 0.398, 9.589], [7.822, 2.062, 5.751], [1.272, 2.367, 9.717], [8.315, 8.936, 7.37], [7.168, 8.146, 4.801], [1.64, 9.725, 10.355], [4.975, 2.336, 4.733], [7.109, 9.428, 1.316], [10.97, 4.169, 6.631], [4.415, 4.466, 2.225], [4.42, 4.141, 7.297], [2.338, 5.572, 3.696], [5.727, 4.998, 11.126], [9.002, 0.33, 8.018], [7.679, 0.6, 1.565], [0.047, 6.415, 4.664], [10.261, 10.621, 5.854], [6.65, 0.176, 4.004], [8.974, 9.353, 3.051], [5.135, 6.312, 8.907], [10.435, 9.208, 8.916], [6.285, 2.861, 1.792], [3.006, 0.362, 6.025], [7.582, 2.22, 10.338], [8.817, 2.414, 3.144], [11.052, 3.622, 3.982]], "Ta": [[5.78, 6.854, 10.682], [9.34, 1.606, 9.609], [6.066, 10.873, 2.197], [10.814, 10.697, 7.716], [1.752, 7.414, 4.397], [1.607, 0.468, 10.241], [9.792, 5.092, 7.928]]}}, "run_times": ["melt and quench on the learned potential PET-MAD-S 1.6 (with VASP's single points, to correct its pressure), 6 runs (101 to 102 atoms): 8,276 to 13,265 s each on 4 vCPUs (AMD EPYC).", "r²SCAN+rVV10 relaxation in VASP, 6 runs (101 to 102 atoms): 315 to 1,825 s each on 16 vCPUs (AMD EPYC, Intel Xeon).", "r²SCAN response to a field in VASP, 4 runs (101 to 102 atoms): 1,364 to 3,046 s each on 16 vCPUs (AMD EPYC, Intel Xeon).", "r²SCAN+rVV10 force constants in VASP, 4 runs (101 to 102 atoms): 785 to 1,381 s each on 16 vCPUs (AMD EPYC, Intel Xeon).", "r²SCAN+rVV10 elastic constants in VASP, 6 runs (101 to 102 atoms): 1,279 to 4,128 s each on 16 vCPUs (AMD EPYC, Intel Xeon).", "HSE06 levels in VASP, 4 runs (101 to 102 atoms): 295 to 554 s each on 16 vCPUs (AMD EPYC, Intel Xeon).", "r²SCAN optical spectrum in VASP, 4 runs (101 to 102 atoms): 1,078 to 1,317 s each on 16 vCPUs (Intel Xeon).", "r²SCAN response to a field in VASP (again, by damped steps, as the Born charges had missed their sum rule) (101 atoms): 3,427 s on 16 vCPUs (AMD EPYC)."]}